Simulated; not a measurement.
{"formula": "Ti3Sn7O20", "space_group": "Cmmm", "property": "shifts of the vibrations at Γ with pressure", "method": {"name": "harmonic modes at Γ, from force constants by perturbation theory in r²SCAN, in cells with 2% less and more volume, with the shape and atoms relaxed", "program": "The DFT code, with our own scripts for the modes and their slopes", "known_error": "In our tests on 14 insulators without moments, half of 62 measured slopes, all under 10 cm⁻¹ per GPa, were met within 0.4, and nine in ten within 1.1."}, "notes": ["A Grüneisen parameter is −d ln ν/d ln V, and a slope is that times the frequency over the bulk modulus, both at zero pressure and 0 K.", "In our tests, two codes' Grüneisen parameters differed by up to 0.15 for lines above 170 cm⁻¹, and mostly by up to 0.4 for those from 90 to 150, and none under 90 was compared. For a line near 90 cm⁻¹ that pressure softens fast, they were −5.9 and −4.4.", "Polar modes are taken at their transverse frequencies.", "The values leave out spin–orbit coupling.", "The remaining notes are on the crystal's structure and ground state.", "The gap in r²SCAN is typically 20 to 30% too narrow, by our tests."], "values": {"highest_mode_slope_cm-1_per_GPa": 5.8, "highest_mode_gruneisen_parameter": 1.61, "least_gruneisen_parameter_of_modes_from_50_cm-1": -5.6, "modes": [{"frequency_cm-1": 76, "symmetry": "B3g", "allowed_in": "Raman", "gruneisen_parameter": 1.4, "slope_cm-1_per_GPa": 0.5, "kinetic_energy_and_motion": "Sn 64%, Ti 21%"}, {"frequency_cm-1": 78, "symmetry": "B2u", "allowed_in": "infrared", "gruneisen_parameter": 0.5, "slope_cm-1_per_GPa": 0.2, "kinetic_energy_and_motion": "Sn 76%"}, {"frequency_cm-1": 78, "symmetry": "B3u", "allowed_in": "infrared", "gruneisen_parameter": 0.7, "slope_cm-1_per_GPa": 0.3, "kinetic_energy_and_motion": "Sn 73%"}, {"frequency_cm-1": 81, "symmetry": "B2g", "allowed_in": "Raman", "gruneisen_parameter": 0.4, "slope_cm-1_per_GPa": 0.2, "kinetic_energy_and_motion": "Sn 71%"}, {"frequency_cm-1": 120, "symmetry": "B2u", "allowed_in": "infrared", "gruneisen_parameter": 1.4, "slope_cm-1_per_GPa": 0.8, "kinetic_energy_and_motion": "Sn 64%, Ti 33%"}, {"frequency_cm-1": 121, "symmetry": "B3g", "allowed_in": "Raman", "gruneisen_parameter": 0.5, "slope_cm-1_per_GPa": 0.3, "kinetic_energy_and_motion": "Sn 82%"}, {"frequency_cm-1": 124, "symmetry": "B3u", "allowed_in": "infrared", "gruneisen_parameter": 0.9, "slope_cm-1_per_GPa": 0.5, "kinetic_energy_and_motion": "Sn 70%, Ti 27%"}, {"frequency_cm-1": 126, "symmetry": "B2g", "allowed_in": "Raman", "gruneisen_parameter": -0.3, "slope_cm-1_per_GPa": -0.2, "kinetic_energy_and_motion": "Sn 91%"}, {"frequency_cm-1": 131, "symmetry": "B1g", "allowed_in": "Raman", "gruneisen_parameter": -5.6, "slope_cm-1_per_GPa": -3.5, "kinetic_energy_and_motion": "O 100%"}, {"frequency_cm-1": 148, "symmetry": "B1u", "allowed_in": "infrared", "gruneisen_parameter": 0.4, "slope_cm-1_per_GPa": 0.3, "kinetic_energy_and_motion": "Sn 85%"}, {"frequency_cm-1": 170, "symmetry": "Ag", "allowed_in": "Raman", "gruneisen_parameter": 0.99, "slope_cm-1_per_GPa": 0.8, "kinetic_energy_and_motion": "Sn 75%, O 19%"}, {"frequency_cm-1": 170, "symmetry": "B1g", "allowed_in": "Raman", "gruneisen_parameter": -2.74, "slope_cm-1_per_GPa": -2.2, "kinetic_energy_and_motion": "O 100%"}, {"frequency_cm-1": 171, "symmetry": "B1u", "allowed_in": "infrared", "gruneisen_parameter": 0.93, "slope_cm-1_per_GPa": 0.8, "kinetic_energy_and_motion": "Sn 70%, O 18%"}, {"frequency_cm-1": 174, "symmetry": "Au", "allowed_in": "neither Raman nor infrared", "gruneisen_parameter": -2.62, "slope_cm-1_per_GPa": -2.1, "kinetic_energy_and_motion": "O 100%"}, {"frequency_cm-1": 199, "symmetry": "B3g", "allowed_in": "Raman", "gruneisen_parameter": 1.42, "slope_cm-1_per_GPa": 1.3, "kinetic_energy_and_motion": "Sn 93%"}, {"frequency_cm-1": 206, "symmetry": "B2u", "allowed_in": "infrared", "gruneisen_parameter": 1.54, "slope_cm-1_per_GPa": 1.5, "kinetic_energy_and_motion": "Sn 71%"}, {"frequency_cm-1": 206, "symmetry": "B2g", "allowed_in": "Raman", "gruneisen_parameter": 1.64, "slope_cm-1_per_GPa": 1.6, "kinetic_energy_and_motion": "Sn 85%"}, {"frequency_cm-1": 224, "symmetry": "B3u", "allowed_in": "infrared", "gruneisen_parameter": 1.89, "slope_cm-1_per_GPa": 2.0, "kinetic_energy_and_motion": "Sn 64%, Ti 26%"}, {"frequency_cm-1": 228, "symmetry": "B1u", "allowed_in": "infrared", "gruneisen_parameter": 0.78, "slope_cm-1_per_GPa": 0.8, "kinetic_energy_and_motion": "Sn 81%"}, {"frequency_cm-1": 229, "symmetry": "B2u", "allowed_in": "infrared", "gruneisen_parameter": 0.39, "slope_cm-1_per_GPa": 0.4, "kinetic_energy_and_motion": "O 85%"}, {"frequency_cm-1": 236, "symmetry": "B2g", "allowed_in": "Raman", "gruneisen_parameter": 0.09, "slope_cm-1_per_GPa": 0.1, "kinetic_energy_and_motion": "O 89%"}, {"frequency_cm-1": 238, "symmetry": "Ag", "allowed_in": "Raman", "gruneisen_parameter": 0.74, "slope_cm-1_per_GPa": 0.8, "kinetic_energy_and_motion": "Sn 77%, Ti 15%"}, {"frequency_cm-1": 239, "symmetry": "B3u", "allowed_in": "infrared", "gruneisen_parameter": -0.01, "slope_cm-1_per_GPa": 0.0, "kinetic_energy_and_motion": "O 80%, Sn 20%"}, {"frequency_cm-1": 242, "symmetry": "B2u", "allowed_in": "infrared", "gruneisen_parameter": 0.17, "slope_cm-1_per_GPa": 0.2, "kinetic_energy_and_motion": "O 78%"}, {"frequency_cm-1": 248, "symmetry": "B1g", "allowed_in": "Raman", "gruneisen_parameter": -0.53, "slope_cm-1_per_GPa": -0.6, "kinetic_energy_and_motion": "O 100%"}, {"frequency_cm-1": 256, "symmetry": "Au", "allowed_in": "neither Raman nor infrared", "gruneisen_parameter": -0.51, "slope_cm-1_per_GPa": -0.6, "kinetic_energy_and_motion": "O 100%"}, {"frequency_cm-1": 271, "symmetry": "B3g", "allowed_in": "Raman", "gruneisen_parameter": -0.07, "slope_cm-1_per_GPa": -0.1, "kinetic_energy_and_motion": "O 89%"}, {"frequency_cm-1": 273, "symmetry": "B3u", "allowed_in": "infrared", "gruneisen_parameter": 0.07, "slope_cm-1_per_GPa": 0.1, "kinetic_energy_and_motion": "O 82%"}, {"frequency_cm-1": 280, "symmetry": "B2u", "allowed_in": "infrared", "gruneisen_parameter": -0.01, "slope_cm-1_per_GPa": 0.0, "kinetic_energy_and_motion": "O 94%"}, {"frequency_cm-1": 286, "symmetry": "Ag", "allowed_in": "Raman", "gruneisen_parameter": 0.96, "slope_cm-1_per_GPa": 1.3, "kinetic_energy_and_motion": "Sn 89%"}, {"frequency_cm-1": 287, "symmetry": "B2u", "allowed_in": "infrared", "gruneisen_parameter": 3.21, "slope_cm-1_per_GPa": 4.3, "kinetic_energy_and_motion": "Ti 62%, Sn 33%"}, {"frequency_cm-1": 288, "symmetry": "B3u", "allowed_in": "infrared", "gruneisen_parameter": 0.73, "slope_cm-1_per_GPa": 1.0, "kinetic_energy_and_motion": "O 77%"}, {"frequency_cm-1": 288, "symmetry": "B3g", "allowed_in": "Raman", "gruneisen_parameter": -0.07, "slope_cm-1_per_GPa": -0.1, "kinetic_energy_and_motion": "O 97%"}, {"frequency_cm-1": 292, "symmetry": "B2g", "allowed_in": "Raman", "gruneisen_parameter": -0.01, "slope_cm-1_per_GPa": 0.0, "kinetic_energy_and_motion": "O 96%"}, {"frequency_cm-1": 297, "symmetry": "B2g", "allowed_in": "Raman", "gruneisen_parameter": 3.56, "slope_cm-1_per_GPa": 5.0, "kinetic_energy_and_motion": "Ti 71%, Sn 26%; stretches Ti–O"}, {"frequency_cm-1": 298, "symmetry": "B3u", "allowed_in": "infrared", "gruneisen_parameter": 1.8, "slope_cm-1_per_GPa": 2.5, "kinetic_energy_and_motion": "Sn 38%, Ti 36%, O 26%"}, {"frequency_cm-1": 306, "symmetry": "B3g", "allowed_in": "Raman", "gruneisen_parameter": 1.43, "slope_cm-1_per_GPa": 2.1, "kinetic_energy_and_motion": "Ti 53%, Sn 45%"}, {"frequency_cm-1": 325, "symmetry": "Au", "allowed_in": "neither Raman nor infrared", "gruneisen_parameter": 0.11, "slope_cm-1_per_GPa": 0.2, "kinetic_energy_and_motion": "O 100%"}, {"frequency_cm-1": 325, "symmetry": "B2u", "allowed_in": "infrared", "gruneisen_parameter": 1.59, "slope_cm-1_per_GPa": 2.4, "kinetic_energy_and_motion": "Ti 50%, Sn 45%"}, {"frequency_cm-1": 326, "symmetry": "B3u", "allowed_in": "infrared", "gruneisen_parameter": 1.9, "slope_cm-1_per_GPa": 2.9, "kinetic_energy_and_motion": "Ti 53%, Sn 42%"}, {"frequency_cm-1": 329, "symmetry": "B1g", "allowed_in": "Raman", "gruneisen_parameter": 0.23, "slope_cm-1_per_GPa": 0.3, "kinetic_energy_and_motion": "O 100%"}, {"frequency_cm-1": 332, "symmetry": "B1u", "allowed_in": "infrared", "gruneisen_parameter": 1.09, "slope_cm-1_per_GPa": 1.7, "kinetic_energy_and_motion": "Ti 57%, Sn 22%, O 20%"}, {"frequency_cm-1": 335, "symmetry": "Ag", "allowed_in": "Raman", "gruneisen_parameter": 1.01, "slope_cm-1_per_GPa": 1.6, "kinetic_energy_and_motion": "Ti 54%, Sn 36%"}, {"frequency_cm-1": 345, "symmetry": "B1u", "allowed_in": "infrared", "gruneisen_parameter": 1.78, "slope_cm-1_per_GPa": 2.9, "kinetic_energy_and_motion": "Ti 72%, Sn 15%; stretches Ti–O"}, {"frequency_cm-1": 379, "symmetry": "B1g", "allowed_in": "Raman", "gruneisen_parameter": 0.44, "slope_cm-1_per_GPa": 0.8, "kinetic_energy_and_motion": "O 100%"}, {"frequency_cm-1": 381, "symmetry": "B1u", "allowed_in": "infrared", "gruneisen_parameter": 1.63, "slope_cm-1_per_GPa": 2.9, "kinetic_energy_and_motion": "O 69%, Sn 30%; stretches Sn–O"}, {"frequency_cm-1": 385, "symmetry": "Au", "allowed_in": "neither Raman nor infrared", "gruneisen_parameter": 0.45, "slope_cm-1_per_GPa": 0.8, "kinetic_energy_and_motion": "O 100%"}, {"frequency_cm-1": 398, "symmetry": "B1g", "allowed_in": "Raman", "gruneisen_parameter": 0.49, "slope_cm-1_per_GPa": 0.9, "kinetic_energy_and_motion": "O 100%"}, {"frequency_cm-1": 404, "symmetry": "B3g", "allowed_in": "Raman", "gruneisen_parameter": 2.06, "slope_cm-1_per_GPa": 3.9, "kinetic_energy_and_motion": "O 99%; stretches Ti–O and Sn–O"}, {"frequency_cm-1": 432, "symmetry": "B3u", "allowed_in": "infrared", "gruneisen_parameter": 1.86, "slope_cm-1_per_GPa": 3.8, "kinetic_energy_and_motion": "O 97%; stretches Ti–O and Sn–O"}, {"frequency_cm-1": 432, "symmetry": "B3g", "allowed_in": "Raman", "gruneisen_parameter": 1.69, "slope_cm-1_per_GPa": 3.4, "kinetic_energy_and_motion": "O 100%"}, {"frequency_cm-1": 446, "symmetry": "B2u", "allowed_in": "infrared", "gruneisen_parameter": 1.71, "slope_cm-1_per_GPa": 3.6, "kinetic_energy_and_motion": "O 96%; stretches Ti–O"}, {"frequency_cm-1": 448, "symmetry": "B2g", "allowed_in": "Raman", "gruneisen_parameter": 1.56, "slope_cm-1_per_GPa": 3.3, "kinetic_energy_and_motion": "O 100%; stretches Sn–O"}, {"frequency_cm-1": 475, "symmetry": "B2u", "allowed_in": "infrared", "gruneisen_parameter": 1.49, "slope_cm-1_per_GPa": 3.3, "kinetic_energy_and_motion": "O 98%"}, {"frequency_cm-1": 482, "symmetry": "B2u", "allowed_in": "infrared", "gruneisen_parameter": 1.94, "slope_cm-1_per_GPa": 4.4, "kinetic_energy_and_motion": "O 96%; stretches Sn–O and Ti–O"}, {"frequency_cm-1": 485, "symmetry": "B3u", "allowed_in": "infrared", "gruneisen_parameter": 2.05, "slope_cm-1_per_GPa": 4.7, "kinetic_energy_and_motion": "O 96%; stretches Sn–O and Ti–O"}, {"frequency_cm-1": 488, "symmetry": "B2g", "allowed_in": "Raman", "gruneisen_parameter": 1.9, "slope_cm-1_per_GPa": 4.4, "kinetic_energy_and_motion": "O 96%; stretches Sn–O and Ti–O"}, {"frequency_cm-1": 499, "symmetry": "B2g", "allowed_in": "Raman", "gruneisen_parameter": 1.38, "slope_cm-1_per_GPa": 3.2, "kinetic_energy_and_motion": "O 98%; stretches Sn–O"}, {"frequency_cm-1": 527, "symmetry": "B3g", "allowed_in": "Raman", "gruneisen_parameter": 1.21, "slope_cm-1_per_GPa": 3.0, "kinetic_energy_and_motion": "O 98%; stretches Sn–O"}, {"frequency_cm-1": 528, "symmetry": "B1u", "allowed_in": "infrared", "gruneisen_parameter": 1.52, "slope_cm-1_per_GPa": 3.8, "kinetic_energy_and_motion": "O 94%; stretches Sn–O"}, {"frequency_cm-1": 528, "symmetry": "B3u", "allowed_in": "infrared", "gruneisen_parameter": 1.18, "slope_cm-1_per_GPa": 2.9, "kinetic_energy_and_motion": "O 98%; stretches Sn–O"}, {"frequency_cm-1": 538, "symmetry": "Ag", "allowed_in": "Raman", "gruneisen_parameter": 1.38, "slope_cm-1_per_GPa": 3.5, "kinetic_energy_and_motion": "O 97%; stretches Sn–O"}, {"frequency_cm-1": 548, "symmetry": "B1u", "allowed_in": "infrared", "gruneisen_parameter": 1.23, "slope_cm-1_per_GPa": 3.2, "kinetic_energy_and_motion": "O 95%; stretches Sn–O"}, {"frequency_cm-1": 553, "symmetry": "B2g", "allowed_in": "Raman", "gruneisen_parameter": 1.18, "slope_cm-1_per_GPa": 3.1, "kinetic_energy_and_motion": "O 96%; stretches Sn–O"}, {"frequency_cm-1": 557, "symmetry": "B3g", "allowed_in": "Raman", "gruneisen_parameter": 2.37, "slope_cm-1_per_GPa": 6.2, "kinetic_energy_and_motion": "O 95%; stretches Sn–O"}, {"frequency_cm-1": 566, "symmetry": "B2u", "allowed_in": "infrared", "gruneisen_parameter": 2.26, "slope_cm-1_per_GPa": 6.0, "kinetic_energy_and_motion": "O 93%; stretches Sn–O"}, {"frequency_cm-1": 570, "symmetry": "B3u", "allowed_in": "infrared", "gruneisen_parameter": 2.25, "slope_cm-1_per_GPa": 6.0, "kinetic_energy_and_motion": "O 93%; stretches Sn–O"}, {"frequency_cm-1": 572, "symmetry": "B3g", "allowed_in": "Raman", "gruneisen_parameter": 2.47, "slope_cm-1_per_GPa": 6.7, "kinetic_energy_and_motion": "O 95%; stretches Sn–O"}, {"frequency_cm-1": 576, "symmetry": "B2u", "allowed_in": "infrared", "gruneisen_parameter": 2.43, "slope_cm-1_per_GPa": 6.6, "kinetic_energy_and_motion": "O 95%; stretches Sn–O"}, {"frequency_cm-1": 580, "symmetry": "B2g", "allowed_in": "Raman", "gruneisen_parameter": 2.43, "slope_cm-1_per_GPa": 6.6, "kinetic_energy_and_motion": "O 95%; stretches Sn–O"}, {"frequency_cm-1": 581, "symmetry": "Ag", "allowed_in": "Raman", "gruneisen_parameter": 1.26, "slope_cm-1_per_GPa": 3.5, "kinetic_energy_and_motion": "O 99%; stretches Sn–O and Ti–O"}, {"frequency_cm-1": 581, "symmetry": "B1u", "allowed_in": "infrared", "gruneisen_parameter": 1.28, "slope_cm-1_per_GPa": 3.5, "kinetic_energy_and_motion": "O 97%; stretches Sn–O"}, {"frequency_cm-1": 594, "symmetry": "B1u", "allowed_in": "infrared", "gruneisen_parameter": 1.69, "slope_cm-1_per_GPa": 4.7, "kinetic_energy_and_motion": "O 96%; stretches Sn–O"}, {"frequency_cm-1": 596, "symmetry": "Ag", "allowed_in": "Raman", "gruneisen_parameter": 1.81, "slope_cm-1_per_GPa": 5.1, "kinetic_energy_and_motion": "O 99%; stretches Sn–O"}, {"frequency_cm-1": 597, "symmetry": "Ag", "allowed_in": "Raman", "gruneisen_parameter": 1.62, "slope_cm-1_per_GPa": 4.6, "kinetic_energy_and_motion": "O 98%; stretches Sn–O and Ti–O"}, {"frequency_cm-1": 602, "symmetry": "B1u", "allowed_in": "infrared", "gruneisen_parameter": 1.61, "slope_cm-1_per_GPa": 4.6, "kinetic_energy_and_motion": "O 98%; stretches Sn–O"}, {"frequency_cm-1": 607, "symmetry": "Ag", "allowed_in": "Raman", "gruneisen_parameter": 1.64, "slope_cm-1_per_GPa": 4.7, "kinetic_energy_and_motion": "O 97%; stretches Sn–O"}, {"frequency_cm-1": 609, "symmetry": "B3u", "allowed_in": "infrared", "gruneisen_parameter": 2.26, "slope_cm-1_per_GPa": 6.5, "kinetic_energy_and_motion": "O 94%; stretches Sn–O"}, {"frequency_cm-1": 670, "symmetry": "Ag", "allowed_in": "Raman", "gruneisen_parameter": 1.42, "slope_cm-1_per_GPa": 4.5, "kinetic_energy_and_motion": "O 91%; stretches Sn–O"}, {"frequency_cm-1": 671, "symmetry": "B1u", "allowed_in": "infrared", "gruneisen_parameter": 1.37, "slope_cm-1_per_GPa": 4.3, "kinetic_energy_and_motion": "O 88%; stretches Sn–O"}, {"frequency_cm-1": 689, "symmetry": "B1u", "allowed_in": "infrared", "gruneisen_parameter": 1.78, "slope_cm-1_per_GPa": 5.8, "kinetic_energy_and_motion": "O 98%; stretches Sn–O"}, {"frequency_cm-1": 707, "symmetry": "B1u", "allowed_in": "infrared", "gruneisen_parameter": 1.25, "slope_cm-1_per_GPa": 4.2, "kinetic_energy_and_motion": "O 76%, Ti 18%; stretches Ti–O and Sn–O"}, {"frequency_cm-1": 710, "symmetry": "Ag", "allowed_in": "Raman", "gruneisen_parameter": 1.19, "slope_cm-1_per_GPa": 4.0, "kinetic_energy_and_motion": "O 74%, Ti 18%; stretches Ti–O and Sn–O"}, {"frequency_cm-1": 724, "symmetry": "Ag", "allowed_in": "Raman", "gruneisen_parameter": 1.67, "slope_cm-1_per_GPa": 5.7, "kinetic_energy_and_motion": "O 99%; stretches Sn–O"}, {"frequency_cm-1": 757, "symmetry": "Ag", "allowed_in": "Raman", "gruneisen_parameter": 1.63, "slope_cm-1_per_GPa": 5.8, "kinetic_energy_and_motion": "O 100%; stretches Sn–O"}, {"frequency_cm-1": 758, "symmetry": "B1u", "allowed_in": "infrared", "gruneisen_parameter": 1.61, "slope_cm-1_per_GPa": 5.8, "kinetic_energy_and_motion": "O 100%; stretches Sn–O and Ti–O"}, {"frequency_cm-1": 773, "symmetry": "Ag", "allowed_in": "Raman", "gruneisen_parameter": 1.61, "slope_cm-1_per_GPa": 5.8, "kinetic_energy_and_motion": "O 100%; stretches Sn–O"}], "bulk_modulus_GPa": 212, "percent_change_of_axes_for_1_percent_of_volume": {"a": 0.4, "b": 0.41, "c": 0.19}}, "structure": {"cell": {"a": 6.657, "b": 6.662, "c": 15.678}, "sites": [["Ti", "2a", 0, 0, 0], ["Ti", "4l", 0, 0.5, 0.2995], ["Sn", "2c", 0.5, 0, 0.5], ["Sn", "4k", 0, 0, 0.1993], ["Sn", "4k", 0, 0, 0.3975], ["Sn", "4l", 0, 0.5, 0.0995], ["O", "4h", 0.1942, 0, 0.5], ["O", "4i", 0, 0.2972, 0], ["O", "8n", 0, 0.3088, 0.2032], ["O", "8n", 0, 0.3092, 0.3955], ["O", "8o", 0.1912, 0, 0.0959], ["O", "8o", 0.2029, 0, 0.2987]], "relaxed_in": "r²SCAN", "starting_structure": "a calculated one from the Materials Project"}, "ground_state": {"method": "r²SCAN", "program": "dft", "energy_above_hull_meV_per_atom": 30, "magnetic_order": "none"}, "notes_on_the_results": {"notes": ["A separate calculation of its harmonic spectrum, by frozen waves, found no imaginary mode at its own wavevectors."]}, "run_times": {"this_property": ["r²SCAN relaxation in a fixed cell, 6 runs (30 atoms, 120 k-points): from 16 s (1 step) to 35 s (4 steps) on 16 vCPUs (AMD EPYC), summing to 2.6 min.", "r²SCAN DFPT Γ-point phonons with their ground state, 3 runs (30 atoms, 50 k-points): 54 to 94 s each on 16 vCPUs, summing to 3.4 min.", "Together these used 97 vCPU-minutes."]}}